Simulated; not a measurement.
{"formula": "Ba2SrIn2", "space_group": "C2/m", "property": "Bader charges", "method": {"name": "r²SCAN, with Bader's analysis of the density", "program": "our DFT code", "known_error": "In our tests on over 100 crystals, our DFT code's and VASP's mean charges of an element differed by 0.01 e in the median, and by about 0.3 e at most, in perchlorates, where our DFT code's match a calculation with all the electrons."}, "notes": ["Sites are numbered by element in the order of the structure's list, and are given only where an element's atoms differ by 0.05 e or more.", "A Bader charge is not an oxidation state: in a salt it's usually smaller, and in an alloy it also counts how the atoms share the space.", "Our own script averages the atoms' charges, and gives any maximum of the density on a bond between two like atoms of a non-metal or metalloid to those atoms.", "Electrons between the atoms, as in an electride, count as an atom's unless the density has a maximum there."], "structure": {"cell": {"a": 10.49, "b": 6.089, "c": 13.225, "beta": 108.45}, "sites": [["Ba", "4i", 0.1211, 0, 0.4033], ["Ba", "4i", 0.2744, 0, 0.7559], ["Sr", "4i", 0.3341, 0, 0.0976], ["In", "4i", -0.0001, 0, 0.1103], ["In", "4i", 0.4455, 0, 0.3853]], "relaxed_in": "r²SCAN", "starting_structure": "a calculated one from the Alexandria database"}, "values": {"mean_charges_e": {"Ba": 0.99, "Sr": 1.21, "In": -1.59}, "charges_of_unlike_sites_e": {"In1": -1.68, "In2": -1.51}, "mean_basin_volumes_Å3": {"Ba": 34.9, "Sr": 25.5, "In": 52.5}}, "ground_state": {"method": "r²SCAN", "program": "our DFT code", "energy_above_hull_meV_per_atom": 21, "magnetic_order": "none"}, "run_times": {"this_property": ["Our DFT code, r²SCAN single point with Bader charges (10 atoms, 240 k-points): 17 s on 16 vCPUs (AMD EPYC)."]}}